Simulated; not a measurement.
{"material": "amorphous Hf₂Nb₂O₉ on Si₃Ge", "family": "amorphous insulators on silicon, germanium and other cubic channels", "design": {"channel": "Si3Ge", "host": "Hf", "guest": "Nb", "share": 0.5, "nitrogen": 0}, "what": "one periodic stack of amorphous Hf₂Nb₂O₉ and Si₃Ge(001), with two interfaces", "formula": "Hf18Nb18Ge24O97Si64", "method": "A stack is periodic, with two abrupt interfaces on Si₃Ge(001), and has no native oxide, interlayer, hydrogen or fixed charge. The insulator has just enough extra anions to take the electrons of the faces' cut bonds. The channel is an unstrained, ordered cell of eight atoms, and not a random alloy. The insulator was melted and quenched between the faces by the learned potential PET-MAD, with every mass set to 25 u, under restraints that keep the channel whole, its back bonds free of anions, the anions apart and the film unpolarised. Then r²SCAN relaxed it for up to about eight steps at one k-point, with the channel's inner planes held, and lined up the two sides by the potentials at their atoms. The insulator's edges are medians over 6 cells of the glass alone, which PET-MAD quenched and r²SCAN relaxed. They are from PBE0 with 1/ε∞ of exact exchange, in one snapshot of PET-MAD's zero-point and 300 K vibrations. The channel's edges are HSE06's at r²SCAN's lattice, with the valence edge raised as spin–orbit coupling raises r²SCAN's. The code is our DFT code, but for the channel's lattice and spin–orbit shift and the glass's ε∞, which are VASP's.", "check_against_measurements": {"summary": "This method failed its check, against internal photoemission from one group on 12 channels and photoemission from seven groups on silicon. Between channels, a change in the insulator's conduction edge over the channel's valence edge was 0.68 eV off (root mean square), where 0.5 was allowed and predicting no change gives 0.70. A change of insulator was 0.69 eV off for electrons, against 0.64, and 0.87 for holes, against 0.92. Without silica, both were about twice as far off as predicting no change. Against internal photoemission, the conduction edges of insulators other than silica lay 0.5 eV too low on silicon, on average, and 0.5 eV too high on germanium. Barriers for holes were 0.7 eV too high on average, and Al₂O₃'s and HfO₂'s on silicon 0.9 to 2.3 eV too high. Nine of the alloy channels weren't compared, SiGe among them. The channel's gap, which the barrier for electrons subtracts, is unchecked, as are the density, the permittivity and the bonds.", "properties": {}}, "caveats": ["The potential feels no long-range field, and it sets where the ions near the interface end up, and so the interface's dipole. Melting eight pairs again in r²SCAN moved their mean barriers by up to 0.7 eV, and the standard errors leave that out.", "A stack has a gap if r²SCAN gives it over 0.3 eV at its one k-point. The others are averaged in, and the mean is unsound if they are the majority.", "By our own rule, a cell is partly crystallised if its cations' strongest Bragg peak is over half a perfect crystal's. Glassy ones have 0.15 to 0.4 of it, and some lie between.", "The hybrid's gaps of these glasses can miss those of real films by about 2 eV either way. Silica's is 9.9 eV against a measured 8.9 (Afanas'ev and Stesmans, 2000)."], "against_photoemission": "This very pair wasn't compared. In the check's Al₂Hf₂O₇ on Si, the insulator's conduction edge over the channel's valence edge is 0.76 eV below one group's measured value, and the barrier for holes is 1.77 eV above one group's measured value. In the check's HfO₂ on Si, the insulator's conduction edge over the channel's valence edge is 0.65 eV below the median of 3 series of measurements (whose values span 0.1 eV), and the barrier for holes is 1.12 eV above the median of 6 series of measurements (whose values span 0.6 eV). In the check's Hf₀.₇Si₀.₃O₂ on Si, the insulator's conduction edge over the channel's valence edge is 0.37 eV below the median of 2 series of measurements (whose values span 0.5 eV), and the barrier for holes is 1.20 eV above the median of 2 series of measurements (whose values span 0.6 eV). In the check's Hf₀.₉Si₀.₁O₂ on Si, the insulator's conduction edge over the channel's valence edge is 0.25 eV below one group's measured value, and the barrier for holes is 0.63 eV above one group's measured value. This design may miss by another amount.", "this_stack": {"electron_barrier_ev": 0.343, "hole_barrier_ev": 4.222, "r2scan_gap_at_one_k_point_ev": 0.104}, "mean_of_all_stacks": {"electron_barrier_ev": 0.735, "hole_barrier_ev": 3.835, "percent_with_a_gap": 60.0}, "partly_crystallised": false, "strongest_bragg_peak_of_the_cations": 0.24, "mean_atom_of_the_channel_faces": {"bonds_to_insulator_anions": 2.125, "bonds_to_insulator_cations": 0.0, "bonds_along_the_face": 0.0, "share_with_under_four_bonds": 0.0}, "largest_force_left_ev_angstrom": 0.077, "quench_ps": 13.8, "structure_from_learned_potential": {"lattice_angstrom": [[10.99, 0.0, 0.0], [0.0, 10.99, 0.0], [0.0, 0.0, 32.58]], "sites_fractional": [["Si", 0.9688, 0.9859, 0.4288], ["Si", 0.2766, 0.2696, 0.4116], ["Si", 0.0161, 0.5351, 0.4238], ["Si", 0.2387, 0.7234, 0.4306], ["Si", 0.5145, 0.0399, 0.4238], ["Si", 0.7252, 0.2384, 0.4175], ["Si", 0.4818, 0.4735, 0.4173], ["Si", 0.7779, 0.7681, 0.4212], ["Ge", 0.1153, 0.3801, 0.3818], ["Si", 0.3858, 0.1298, 0.3735], ["Ge", 0.1283, 0.8779, 0.3888], ["Si", 0.3761, 0.6299, 0.3826], ["Ge", 0.6237, 0.3752, 0.374], ["Si", 0.8752, 0.1262, 0.3819], ["Ge", 0.619, 0.8765, 0.386], ["Si", 0.8874, 0.6391, 0.3769], ["Si", 0.998, 0.2494, 0.3386], ["Ge", 0.249, 0.998, 0.339], ["Si", 0.0113, 0.7606, 0.3373], ["Ge", 0.25, 0.5033, 0.3384], ["Si", 0.5028, 0.2521, 0.3325], ["Ge", 0.7478, 0.999, 0.3392], ["Si", 0.5004, 0.7521, 0.3398], ["Ge", 0.7576, 0.5079, 0.3368], ["Si", 0.1236, 0.1264, 0.2952], ["Si", 0.3764, 0.3736, 0.2952], ["Si", 0.1236, 0.6264, 0.2952], ["Si", 0.3764, 0.8736, 0.2952], ["Si", 0.6236, 0.1264, 0.2952], ["Si", 0.8764, 0.3736, 0.2952], ["Si", 0.6236, 0.6264, 0.2952], ["Si", 0.8764, 0.8736, 0.2952], ["Si", 0.9986, 0.0014, 0.2539], ["Si", 0.2514, 0.2486, 0.2539], ["Si", 0.9986, 0.5014, 0.2539], ["Si", 0.2514, 0.7486, 0.2539], ["Si", 0.4986, 0.0014, 0.2539], ["Si", 0.7514, 0.2486, 0.2539], ["Si", 0.4986, 0.5014, 0.2539], ["Si", 0.7514, 0.7486, 0.2539], ["Ge", 0.1236, 0.3736, 0.2118], ["Si", 0.3764, 0.1264, 0.2118], ["Ge", 0.1236, 0.8736, 0.2118], ["Si", 0.3764, 0.6264, 0.2118], ["Ge", 0.6236, 0.3736, 0.2118], ["Si", 0.8764, 0.1264, 0.2118], ["Ge", 0.6236, 0.8736, 0.2118], ["Si", 0.8764, 0.6264, 0.2118], ["Si", 0.9986, 0.2486, 0.1687], ["Ge", 0.2514, 0.0014, 0.1687], ["Si", 0.9986, 0.7486, 0.1687], ["Ge", 0.2514, 0.5014, 0.1687], ["Si", 0.4986, 0.2486, 0.1687], ["Ge", 0.7514, 0.0014, 0.1687], ["Si", 0.4986, 0.7486, 0.1687], ["Ge", 0.7514, 0.5014, 0.1687], ["Si", 0.1236, 0.1264, 0.1265], ["Si", 0.3764, 0.3736, 0.1265], ["Si", 0.1236, 0.6264, 0.1265], ["Si", 0.3764, 0.8736, 0.1265], ["Si", 0.6236, 0.1264, 0.1265], ["Si", 0.8764, 0.3736, 0.1265], ["Si", 0.6236, 0.6264, 0.1265], ["Si", 0.8764, 0.8736, 0.1265], ["Si", 0.9959, 0.0025, 0.0849], ["Si", 0.2511, 0.2498, 0.0826], ["Si", 0.9955, 0.5031, 0.0868], ["Si", 0.2582, 0.743, 0.0866], ["Si", 0.4945, 0.0002, 0.0814], ["Si", 0.7525, 0.2485, 0.0845], ["Si", 0.4972, 0.4988, 0.0841], ["Si", 0.7441, 0.7592, 0.0867], ["Ge", 0.1125, 0.3751, 0.0428], ["Si", 0.3703, 0.1234, 0.0361], ["Ge", 0.1186, 0.8597, 0.0485], ["Si", 0.3978, 0.6449, 0.043], ["Ge", 0.6166, 0.361, 0.0416], ["Si", 0.8845, 0.1363, 0.0407], ["Ge", 0.6119, 0.8592, 0.0382], ["Si", 0.8749, 0.6393, 0.049], ["Si", 0.0442, 0.2097, 0.9929], ["Ge", 0.2136, 0.9912, 0.0003], ["Si", 0.0191, 0.7247, 0.003], ["Ge", 0.2418, 0.5323, 0.0077], ["Si", 0.525, 0.2164, 0.993], ["Ge", 0.7467, 0.0101, 0.9995], ["Si", 0.558, 0.7351, 0.9756], ["Ge", 0.7331, 0.525, 0.0108], ["Nb", 0.5708, 0.5275, 0.8346], ["O", 0.935, 0.5045, 0.4638], ["O", 0.1909, 0.2495, 0.9783], ["O", 0.9873, 0.2657, 0.9474], ["Nb", 0.1205, 0.5724, 0.601], ["Hf", 0.8107, 0.6883, 0.8401], ["Hf", 0.5898, 0.2771, 0.8963], ["O", 0.9177, 0.2458, 0.5422], ["O", 0.2201, 0.4341, 0.834], ["Nb", 0.6599, 0.5922, 0.5784], ["O", 0.1591, 0.6335, 0.5506], ["O", 0.4941, 0.4162, 0.5796], ["O", 0.0936, 0.019, 0.5611], ["O", 0.7945, 0.7067, 0.6657], ["O", 0.1819, 0.0962, 0.6349], ["O", 0.1293, 0.6236, 0.4369], ["O", 0.4559, 0.1022, 0.7054], ["Hf", 0.2722, 0.493, 0.7715], ["Nb", 0.8824, 0.3308, 0.593], ["Nb", 0.007, 0.4893, 0.7052], ["O", 0.4686, 0.4132, 0.8678], ["O", 0.6817, 0.48, 0.5285], ["O", 0.7263, 0.5459, 0.8042], ["O", 0.3468, 0.0864, 0.5561], ["O", 0.3941, 0.9736, 0.6321], ["O", 0.2555, 0.0042, 0.7405], ["O", 0.0698, 0.0645, 0.9862], ["O", 0.9648, 0.7888, 0.9623], ["O", 0.9793, 0.0298, 0.8873], ["Hf", 0.8668, 0.1531, 0.9087], ["O", 0.4711, 0.9385, 0.899], ["O", 0.592, 0.8866, 0.7337], ["O", 0.0676, 0.4679, 0.9069], ["O", 0.4526, 0.5722, 0.7968], ["O", 0.3739, 0.3274, 0.778], ["O", 0.4038, 0.8155, 0.696], ["O", 0.2432, 0.2609, 0.8933], ["O", 0.3346, 0.5128, 0.5115], ["O", 0.4282, 0.7275, 0.952], ["O", 0.2965, 0.7534, 0.4757], ["Hf", 0.3377, 0.2928, 0.8412], ["O", 0.77, 0.8132, 0.7951], ["O", 0.8923, 0.9378, 0.6364], ["O", 0.0038, 0.274, 0.7063], ["O", 0.6072, 0.6283, 0.7241], ["Nb", 0.9393, 0.7811, 0.6644], ["O", 0.9537, 0.538, 0.8205], ["O", 0.7758, 0.0706, 0.7673], ["O", 0.1754, 0.2199, 0.5211], ["O", 0.3359, 0.5953, 0.7279], ["Nb", 0.7785, 0.0631, 0.6427], ["O", 0.2318, 0.9182, 0.9517], ["O", 0.7649, 0.4575, 0.6083], ["O", 0.2447, 0.1837, 0.4499], ["Hf", 0.6538, 0.9398, 0.9018], ["O", 0.1007, 0.4564, 0.6579], ["O", 0.6084, 0.9438, 0.8373], ["O", 0.6166, 0.6675, 0.8593], ["O", 0.4666, 0.2889, 0.5062], ["Nb", 0.0395, 0.132, 0.5246], ["O", 0.0059, 0.4589, 0.5818], ["O", 0.9918, 0.7297, 0.8666], ["O", 0.184, 0.6352, 0.8003], ["O", 0.6228, 0.6038, 0.9799], ["Nb", 0.669, 0.9481, 0.7807], ["Hf", 0.2428, 0.7976, 0.8199], ["Hf", 0.3501, 0.1576, 0.499], ["Hf", 0.4624, 0.7139, 0.7437], ["O", 0.6405, 0.8242, 0.9479], ["O", 0.2871, 0.4725, 0.9557], ["O", 0.2485, 0.2311, 0.7151], ["Hf", 0.3303, 0.8284, 0.9141], ["O", 0.0944, 0.8672, 0.7929], ["O", 0.9056, 0.2987, 0.8656], ["Nb", 0.4848, 0.4536, 0.5195], ["O", 0.2768, 0.9294, 0.86], ["O", 0.4424, 0.0309, 0.4672], ["O", 0.5019, 0.0687, 0.7813], ["O", 0.1086, 0.4519, 0.7489], ["O", 0.8102, 0.9995, 0.9445], ["O", 0.6285, 0.1341, 0.432], ["O", 0.4932, 0.276, 0.9487], ["O", 0.5363, 0.4249, 0.6719], ["Nb", 0.4861, 0.9545, 0.6806], ["Hf", 0.1554, 0.2549, 0.6622], ["O", 0.3994, 0.8261, 0.7934], ["O", 0.7981, 0.1471, 0.6916], ["Nb", 0.4226, 0.4508, 0.6304], ["Hf", 0.7555, 0.4998, 0.4736], ["Nb", 0.1853, 0.3558, 0.9342], ["O", 0.7339, 0.6726, 0.456], ["O", 0.2843, 0.8397, 0.5699], ["Hf", 0.3237, 0.6964, 0.533], ["O", 0.6973, 0.1193, 0.887], ["O", 0.1249, 0.632, 0.987], ["Hf", 0.6794, 0.5488, 0.6782], ["O", 0.0106, 0.8988, 0.7051], ["O", 0.7903, 0.8319, 0.8812], ["O", 0.8453, 0.3238, 0.7751], ["O", 0.8139, 0.5344, 0.8809], ["O", 0.7656, 0.1824, 0.6033], ["O", 0.2411, 0.7002, 0.8761], ["O", 0.295, 0.1321, 0.8101], ["Nb", 0.3574, 0.1581, 0.7528], ["O", 0.9855, 0.2597, 0.6285], ["O", 0.7596, 0.3277, 0.4549], ["O", 0.8551, 0.4993, 0.9759], ["Nb", 0.8884, 0.1974, 0.7398], ["Nb", 0.2642, 0.9967, 0.5935], ["O", 0.7603, 0.7091, 0.5711], ["O", 0.5029, 0.6379, 0.5447], ["Hf", 0.884, 0.4316, 0.9236], ["Nb", 0.0953, 0.967, 0.7488], ["O", 0.5735, 0.6124, 0.6289], ["Nb", 0.8369, 0.4069, 0.8265], ["O", 0.6726, 0.364, 0.8444], ["O", 0.0382, 0.7096, 0.6232], ["O", 0.4688, 0.1733, 0.864], ["O", 0.2933, 0.5675, 0.6155], ["O", 0.6233, 0.1087, 0.9817], ["O", 0.3743, 0.3748, 0.4271], ["O", 0.8371, 0.4685, 0.699], ["Hf", 0.1089, 0.5747, 0.8548], ["O", 0.8703, 0.8761, 0.4385], ["O", 0.009, 0.6583, 0.7032], ["O", 0.0143, 0.1073, 0.7655], ["O", 0.7508, 0.3074, 0.9276], ["Hf", 0.4322, 0.0118, 0.8373], ["O", 0.6369, 0.9745, 0.6496], ["O", 0.553, 0.4958, 0.4618], ["Hf", 0.9486, 0.8646, 0.9082], ["O", 0.309, 0.3294, 0.6374], ["O", 0.0025, 0.0516, 0.4731]]}, "structure_after_r2scan": {"lattice_angstrom": [[10.99, 0.0, 0.0], [0.0, 10.99, 0.0], [0.0, 0.0, 32.58]], "sites_fractional": [["Si", 0.968, 0.9804, 0.4269], ["Si", 0.2774, 0.2689, 0.4118], ["Si", 0.0168, 0.5335, 0.4233], ["Si", 0.2375, 0.7201, 0.4288], ["Si", 0.516, 0.0377, 0.4226], ["Si", 0.7247, 0.2343, 0.4173], ["Si", 0.4813, 0.4704, 0.4157], ["Si", 0.7775, 0.7656, 0.4205], ["Ge", 0.1143, 0.3769, 0.3827], ["Si", 0.3857, 0.1294, 0.3737], ["Ge", 0.1288, 0.8762, 0.3887], ["Si", 0.3769, 0.6284, 0.3822], ["Ge", 0.6251, 0.3722, 0.3739], ["Si", 0.8754, 0.1243, 0.382], ["Ge", 0.6182, 0.8738, 0.386], ["Si", 0.8875, 0.6375, 0.377], ["Si", 0.9975, 0.2482, 0.3384], ["Ge", 0.2492, 0.998, 0.3386], ["Si", 0.0108, 0.7593, 0.337], ["Ge", 0.2489, 0.5013, 0.3385], ["Si", 0.5018, 0.2511, 0.3322], ["Ge", 0.7473, 0.9984, 0.339], ["Si", 0.4997, 0.7511, 0.3391], ["Ge", 0.7578, 0.5075, 0.3365], ["Si", 0.1236, 0.1264, 0.2952], ["Si", 0.3764, 0.3736, 0.2952], ["Si", 0.1236, 0.6264, 0.2952], ["Si", 0.3764, 0.8736, 0.2952], ["Si", 0.6236, 0.1264, 0.2952], ["Si", 0.8764, 0.3736, 0.2952], ["Si", 0.6236, 0.6264, 0.2952], ["Si", 0.8764, 0.8736, 0.2952], ["Si", 0.9986, 0.0014, 0.2539], ["Si", 0.2514, 0.2486, 0.2539], ["Si", 0.9986, 0.5014, 0.2539], ["Si", 0.2514, 0.7486, 0.2539], ["Si", 0.4986, 0.0014, 0.2539], ["Si", 0.7514, 0.2486, 0.2539], ["Si", 0.4986, 0.5014, 0.2539], ["Si", 0.7514, 0.7486, 0.2539], ["Ge", 0.1236, 0.3736, 0.2118], ["Si", 0.3764, 0.1264, 0.2118], ["Ge", 0.1236, 0.8736, 0.2118], ["Si", 0.3764, 0.6264, 0.2118], ["Ge", 0.6236, 0.3736, 0.2118], ["Si", 0.8764, 0.1264, 0.2118], ["Ge", 0.6236, 0.8736, 0.2118], ["Si", 0.8764, 0.6264, 0.2118], ["Si", 0.9986, 0.2486, 0.1687], ["Ge", 0.2514, 0.0014, 0.1687], ["Si", 0.9986, 0.7486, 0.1687], ["Ge", 0.2514, 0.5014, 0.1687], ["Si", 0.4986, 0.2486, 0.1687], ["Ge", 0.7514, 0.0014, 0.1687], ["Si", 0.4986, 0.7486, 0.1687], ["Ge", 0.7514, 0.5014, 0.1687], ["Si", 0.1236, 0.1264, 0.1265], ["Si", 0.3764, 0.3736, 0.1265], ["Si", 0.1236, 0.6264, 0.1265], ["Si", 0.3764, 0.8736, 0.1265], ["Si", 0.6236, 0.1264, 0.1265], ["Si", 0.8764, 0.3736, 0.1265], ["Si", 0.6236, 0.6264, 0.1265], ["Si", 0.8764, 0.8736, 0.1265], ["Si", 0.996, 0.0025, 0.0851], ["Si", 0.252, 0.2489, 0.0831], ["Si", 0.9963, 0.5014, 0.0868], ["Si", 0.2578, 0.7421, 0.0871], ["Si", 0.4945, 0.9998, 0.0818], ["Si", 0.7521, 0.2485, 0.0845], ["Si", 0.4974, 0.498, 0.0843], ["Si", 0.7451, 0.7575, 0.0871], ["Ge", 0.1154, 0.3745, 0.0429], ["Si", 0.3711, 0.1228, 0.036], ["Ge", 0.1194, 0.8596, 0.0488], ["Si", 0.3964, 0.6431, 0.043], ["Ge", 0.6177, 0.3613, 0.0409], ["Si", 0.885, 0.1374, 0.0409], ["Ge", 0.6142, 0.8606, 0.0392], ["Si", 0.8753, 0.6379, 0.0493], ["Si", 0.0468, 0.213, 0.9968], ["Ge", 0.2144, 0.991, 0.0007], ["Si", 0.0197, 0.7231, 0.0043], ["Ge", 0.2419, 0.5309, 0.009], ["Si", 0.5273, 0.2139, 0.994], ["Ge", 0.7473, 0.0099, 0.0025], ["Si", 0.5546, 0.738, 0.9802], ["Ge", 0.7325, 0.5267, 0.0112], ["Nb", 0.5757, 0.5198, 0.8342], ["O", 0.9367, 0.5012, 0.4639], ["O", 0.1974, 0.2412, 0.9785], ["O", 0.992, 0.2675, 0.9495], ["Nb", 0.1265, 0.5552, 0.6017], ["Hf", 0.813, 0.6809, 0.8417], ["Hf", 0.5946, 0.2713, 0.8975], ["O", 0.9192, 0.2339, 0.5422], ["O", 0.224, 0.4293, 0.8341], ["Nb", 0.6571, 0.5809, 0.5773], ["O", 0.1693, 0.6161, 0.552], ["O", 0.4948, 0.4058, 0.5779], ["O", 0.0942, 0.0034, 0.5598], ["O", 0.7957, 0.6875, 0.665], ["O", 0.1783, 0.08, 0.6344], ["O", 0.1298, 0.6205, 0.4379], ["O", 0.4518, 0.0875, 0.7059], ["Hf", 0.2709, 0.4854, 0.7716], ["Nb", 0.8826, 0.3167, 0.5927], ["Nb", 0.0066, 0.4687, 0.7051], ["O", 0.4727, 0.4071, 0.8677], ["O", 0.6826, 0.4737, 0.5272], ["O", 0.7309, 0.5395, 0.8046], ["O", 0.3461, 0.0735, 0.5557], ["O", 0.3886, 0.962, 0.632], ["O", 0.2542, 0.9895, 0.7443], ["O", 0.0704, 0.0661, 0.9894], ["O", 0.9679, 0.7866, 0.9628], ["O", 0.9776, 0.0259, 0.8887], ["Hf", 0.8684, 0.1466, 0.9133], ["O", 0.4715, 0.9339, 0.8997], ["O", 0.591, 0.872, 0.7347], ["O", 0.0716, 0.4646, 0.9071], ["O", 0.4574, 0.5596, 0.7958], ["O", 0.373, 0.3174, 0.7769], ["O", 0.4046, 0.8024, 0.695], ["O", 0.2487, 0.2584, 0.8935], ["O", 0.3373, 0.5053, 0.5088], ["O", 0.4254, 0.7348, 0.955], ["O", 0.2964, 0.7502, 0.4744], ["Hf", 0.3408, 0.2893, 0.8421], ["O", 0.7692, 0.8054, 0.7961], ["O", 0.8912, 0.9213, 0.6377], ["O", 0.0053, 0.2597, 0.707], ["O", 0.6073, 0.6103, 0.7223], ["Nb", 0.9403, 0.7623, 0.6639], ["O", 0.9589, 0.5287, 0.8211], ["O", 0.7712, 0.062, 0.7672], ["O", 0.1749, 0.2061, 0.5224], ["O", 0.3347, 0.5873, 0.728], ["Nb", 0.7792, 0.0484, 0.6423], ["O", 0.2277, 0.92, 0.9508], ["O", 0.765, 0.4431, 0.6075], ["O", 0.2465, 0.1855, 0.4512], ["Hf", 0.6546, 0.9332, 0.9037], ["O", 0.1044, 0.4378, 0.6587], ["O", 0.6096, 0.9385, 0.838], ["O", 0.6177, 0.6589, 0.8601], ["O", 0.466, 0.2791, 0.5063], ["Nb", 0.0391, 0.1193, 0.5235], ["O", 0.0098, 0.4435, 0.5831], ["O", 0.9913, 0.7225, 0.868], ["O", 0.1868, 0.6275, 0.8006], ["O", 0.6188, 0.6049, 0.9818], ["Nb", 0.6671, 0.9374, 0.7813], ["Hf", 0.2469, 0.7899, 0.8195], ["Hf", 0.3515, 0.1462, 0.4981], ["Hf", 0.4659, 0.7018, 0.7428], ["O", 0.6378, 0.8236, 0.9501], ["O", 0.2855, 0.4684, 0.957], ["O", 0.2449, 0.2125, 0.7152], ["Hf", 0.3288, 0.8261, 0.9153], ["O", 0.0916, 0.854, 0.7939], ["O", 0.9086, 0.2926, 0.8666], ["Nb", 0.487, 0.4444, 0.5164], ["O", 0.2797, 0.9229, 0.859], ["O", 0.4434, 0.0226, 0.4664], ["O", 0.4997, 0.0589, 0.7815], ["O", 0.1082, 0.4385, 0.7496], ["O", 0.8128, 0.9928, 0.9464], ["O", 0.6283, 0.1314, 0.4337], ["O", 0.4969, 0.273, 0.9491], ["O", 0.54, 0.4024, 0.6709], ["Nb", 0.4818, 0.9431, 0.6791], ["Hf", 0.1572, 0.2382, 0.6615], ["O", 0.4039, 0.8089, 0.793], ["O", 0.8014, 0.132, 0.691], ["Nb", 0.4264, 0.4309, 0.6294], ["Hf", 0.7581, 0.4965, 0.472], ["Nb", 0.1879, 0.3486, 0.9358], ["O", 0.7339, 0.6703, 0.4558], ["O", 0.286, 0.8262, 0.569], ["Hf", 0.3268, 0.6874, 0.53], ["O", 0.6995, 0.1137, 0.8897], ["O", 0.124, 0.6289, 0.9883], ["Hf", 0.6801, 0.5289, 0.6769], ["O", 0.0136, 0.8767, 0.7052], ["O", 0.7893, 0.823, 0.8829], ["O", 0.8491, 0.312, 0.7759], ["O", 0.8164, 0.5249, 0.8803], ["O", 0.7665, 0.1682, 0.6033], ["O", 0.243, 0.6958, 0.8761], ["O", 0.2961, 0.127, 0.8114], ["Nb", 0.356, 0.1477, 0.7541], ["O", 0.9839, 0.2454, 0.6288], ["O", 0.7606, 0.3237, 0.4549], ["O", 0.8496, 0.5064, 0.9735], ["Nb", 0.8867, 0.1859, 0.74], ["Nb", 0.2592, 0.9826, 0.5913], ["O", 0.7583, 0.6984, 0.5734], ["O", 0.5029, 0.6292, 0.5442], ["Hf", 0.889, 0.4277, 0.9247], ["Nb", 0.0934, 0.9505, 0.749], ["O", 0.5717, 0.5931, 0.6285], ["Nb", 0.8422, 0.3988, 0.8277], ["O", 0.6767, 0.3574, 0.8447], ["O", 0.0433, 0.693, 0.6235], ["O", 0.4728, 0.1688, 0.8644], ["O", 0.2959, 0.5476, 0.6192], ["O", 0.6245, 0.1054, 0.9819], ["O", 0.3742, 0.3738, 0.428], ["O", 0.8359, 0.447, 0.6983], ["Hf", 0.1124, 0.5691, 0.8562], ["O", 0.8684, 0.8735, 0.4388], ["O", 0.0056, 0.6371, 0.7026], ["O", 0.0094, 0.0906, 0.7648], ["O", 0.7549, 0.3039, 0.9284], ["Hf", 0.4341, 0.0086, 0.8391], ["O", 0.6358, 0.9628, 0.6502], ["O", 0.5537, 0.4917, 0.461], ["Hf", 0.9485, 0.8603, 0.9092], ["O", 0.3118, 0.3088, 0.6362], ["O", 0.0066, 0.0437, 0.4717]]}, "definitions": "The barrier for holes is the channel's valence edge less the insulator's, and that for electrons is the insulator's conduction edge less the channel's. By our own rule, the glass's valence edge passes over one filled level for every 20 anions, which in oxides usually puts it 0.2 to 0.7 eV under the highest, and with nitrogen can put it further. Its conduction edge passes over up to as many empty levels that are spread over fewer than ten atoms.", "run_times": ["r²SCAN and HSE06 on the channel's crystal in our DFT code (8 atoms): 120 s on 16 vCPUs (Intel Xeon).", "melt, quench and vibrations of the glass with PET-MAD, 6 runs (104 atoms): 812 to 905 s each on 4 vCPUs (Intel Xeon).", "r²SCAN relaxation of the glass in our DFT code, 6 runs (104 atoms): 256 to 833 s each on 16 vCPUs (AMD EPYC, Intel Xeon).", "levels of the glass in our DFT code, once with HSE06 and twice with dielectric-dependent PBE0, 6 runs (104 atoms): 394 to 778 s each on 16 vCPUs (AMD EPYC, Intel Xeon).", "melt and quench of the insulator on the channel with PET-MAD, 10 runs (221 atoms): 998 to 1,683 s each on 16 vCPUs (AMD EPYC).", "r²SCAN relaxation of the stack in our DFT code, 10 runs (221 atoms): 234 to 936 s each on 16 vCPUs (AMD EPYC, Intel Xeon)."]}